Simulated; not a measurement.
{"material": "A free film of cubic (Fm-3m) HfO2 with (111) faces, 5 layers of cations thick, at its crystal's own lattice, with 2 × (O replaced by 2 F) on each face of the cell", "series": ["A free film of cubic (Fm-3m) HfO2 with (111) faces, 5 layers of cations thick, at its crystal's own lattice, with both faces ended alike. What changes is the ending.", "A free film of HfO2 with faces that come from the fluorite cube's {111}, 5 layers of cations thick, at its crystal's own lattice, with 2 × (O replaced by 2 F) on each face of the cell. What changes is the phase and its face.", "A free film of a compound in the phase cubic (Fm-3m) with (111) faces, 5 layers of cations thick, at its crystal's own lattice, with 2 × (O replaced by 2 F) on each face of the cell. What changes is the compound."], "method": "Plane-wave PAW DFT in VASP 6.6.1, with static nuclei and a 600 eV cutoff, on a neutral periodic film of Hf20O36F8 with 14 Å of vacuum and a dipole correction. It was cut from the crystal's r²SCAN+rVV10 structure (indexed on a cell of 5.040, 5.040 and 5.040 Å at 90.0°, 90.0° and 90.0°), with a face of 7.127 × 7.127 Å at 60.0°. Energies are on a 1×2 k-mesh that is shifted off Γ. Levels are on a 2×2 one with Γ, which can miss a band's edge, and so are HSE06's energies, as differences from r²SCAN+rVV10's. One-shot HSE06 is HSE06's energy and levels on r²SCAN+rVV10's orbitals, without self-consistency. There is no vibrational energy, substrate or electrode. The learned potential PET-MAD, with an electrostatic term of ours, relaxed 519 arrangements of a face on 1 cut of the crystal, with the inside held, and then 95 whole films. With its steps, r²SCAN+rVV10 relaxed 4 structures, and this is the lowest. The others ended +0.19, +0.19 and +0.19 eV from it. One that only DFT keeps may have little or no barrier against leaving its phase. No larger cell was searched, and no other phase unless the film fell into it. Every atom was free, with no symmetry. The other functionals' values are single points on that structure and on its crystal's. By our own marks, a film keeps its phase if at most a twentieth of its middle layers' bonds break, as few are new, and as vectors they lie within 0.11 Å of the crystal's on average. A bond that moves by over 1.2 Å counts as broken.", "known_errors": ["We have no measured energy for this sort of ending.", "The crystals' ionisation energies in HSE06, one-shot or self-consistent, against 9 from photoemission on oxides and GaN: 7% off on average (our mark is 10%), and 3 are too large in size; the changes between them are 71% off (mark 50%), and 24 of 27 go the right way. This missed our marks.", "A search with twice the effort, from another seed, found a lower form, by over 0.02 J/m², in 3 of 34 films with an ending or moved ions that keep their phase. The largest gain was 0.09 J/m², or 8% of their mean surface energy.", "The records give the forms so found, but a film with no such start may have missed as much.", "In PBEsol, Quantum ESPRESSO's energies for each area differ from VASP's by 1.1% on average, in 82 of our bare films.", "On average over the 348 of our bare HfO2 films that had both, one-shot HSE06 differs from self-consistent HSE06 by 0.3% in the energy for each area, +0.05 eV (+0.6%) in the ionisation energy and +0.13 eV (+2.5%) in the gap.", "Another code, our DFT code, with its own PAW files, puts the polar, antipolar and tetragonal crystals' r²SCAN+rVV10 energies over the monoclinic's within 2.1 meV per cation of VASP's, and within 3.5%."], "doubts": ["Some of these results are doubtful; see the notes after them."], "thickness_at_the_crystal's_density_nm": 1.45, "r²SCAN+rVV10_phase": "Of the 64 bonds that its middle has as cut, it has broken 8, and it has made 0 new. As vectors they lie 0.52 Å from the crystal's. The coordination there is 6.2. So it has left its phase, as it was cut. Of the compound's crystals that we calculated, each turned and strained to fit, the nearest to its middle is monoclinic (P2₁/c), with the atoms a root-mean-square 0.26 Å off, and the next is tetragonal (P4₂/nmc), at 0.28 Å. That is no close fit.", "energies": {"about": "The film's energy over that of its crystal and the gases, for the area of its two faces, so it's their mean. The cell takes up 8 HF and gives off 4 H2O, as free molecules at 0 K.", "excess_energy_J_per_m2": {"r²SCAN+rVV10": -0.448, "r²SCAN": -0.752, "PBEsol": -0.55, "LDA": -0.361, "one-shot HSE06": -0.775}, "the_compound's_usual_phase": "monoclinic (P2₁/c)", "the_film's_energy_over_that_phase's_crystal_and_the_gases_meV_per_cation": {"r²SCAN+rVV10": 80.0, "r²SCAN": 26.7, "PBEsol": 52.5, "LDA": 66.7, "one-shot HSE06": 25.4}, "its_own_crystal's_part_of_that_meV_per_cation": {"r²SCAN+rVV10": 203.1, "r²SCAN": 233.2, "PBEsol": 203.4, "LDA": 166.0, "one-shot HSE06": 238.1}, "coverage": "4.55 × (O replaced by 2 F) per nm²", "energy_of_the_change_from_the_bare_film_eV": {"for": "each (O replaced by 2 F)", "r²SCAN+rVV10": -2.462, "r²SCAN": -2.527, "PBEsol": -2.185, "LDA": -2.281, "one-shot HSE06": -2.41, "methods_agree_on_the_sign": "yes"}}, "r²SCAN+rVV10_stress": {"about": "The film's stress beyond its crystal's, as the mean of its two faces. It's positive where a face would shrink, and x is along the cell's first axis.", "excess_stress_N_per_m": {"xx": -1.55, "yy": 0.7, "xy": 4.65}}, "levels_eV": {"the_top's_vacuum_over_the_bottom's": {"r²SCAN+rVV10": 0.0, "r²SCAN": 0.0, "PBEsol": 0.0, "LDA": 0.0}, "about_the_edges": "Against the vacuum beside each face. The film's own edges are its last filled and first empty levels, wherever in the film they lie.", "the_film's_own_edges": {"r²SCAN+rVV10": {"top": {"ionisation_energy": 9.46, "electron_affinity": 4.03}, "bottom": {"ionisation_energy": 9.46, "electron_affinity": 4.04}, "gap": 5.43}, "one-shot HSE06": {"top": {"ionisation_energy": 10.21, "electron_affinity": 3.52}, "bottom": {"ionisation_energy": 10.21, "electron_affinity": 3.52}, "gap": 6.69}}}, "r²SCAN+rVV10_structure": {"about": "Coordinations are Hoppe's effective ones, with their weighted bond lengths. An anion's charge is Bader's, with its hydrogens'. A face's anions are those down to 1.2 Å under its outer layer of cations.", "space_group_within_0.05_A": "P-1", "its_cut_leaves_two_like_faces": true, "the_crystal": {"coordination": 8.0, "bond_A": 2.182, "bader_charge_e": 2.7, "anions": ["8 O on 4 cations at 2.18 Å, -1.35 e"]}, "layers_of_cations_from_the_top": {"coordination": [5.7, 6.0, 6.2, 6.0, 5.7], "bond_A": [2.063, 2.101, 2.104, 2.102, 2.063], "bader_charge_e": [2.68, 2.66, 2.66, 2.66, 2.68]}, "spacings_between_them_A": [3.128, 3.123, 3.123, 3.128], "their_changes_from_the_crystal's_percent": [7.5, 7.3, 7.3, 7.5], "each_face's_anions_and_any_foreign_ones_inside": {"top": ["2 F on 1 cation at 1.89 Å, -0.66 e", "2 F on 2 cations at 2.13 Å, -0.75 e", "4 O on 3 cations at 2.09 Å, -1.30 e", "2 O on 4 cations at 2.23 Å, -1.35 e"], "bottom": ["2 F on 1 cation at 1.89 Å, -0.66 e", "2 F on 2 cations at 2.13 Å, -0.75 e", "4 O on 3 cations at 2.09 Å, -1.30 e", "2 O on 4 cations at 2.23 Å, -1.35 e"]}, "cell_A": [[7.127, 0.0, 0.0], [3.564, 6.172, 0.0], [0.0, 0.0, 31.1]], "fractional_positions": {"F": "0.4352 0.5540 0.7745; 0.9679 0.5845 0.7592; 0.5279 0.8237 0.7351; 0.1056 0.8342 0.7287; 0.2236 0.0015 0.2713; 0.8010 0.0118 0.2649; 0.3614 0.2510 0.2408; 0.8937 0.2814 0.2255", "O": "0.5906 0.2168 0.7209; 0.1190 0.2047 0.7091; 0.7305 0.4516 0.6914; 0.2557 0.4620 0.6778; 0.7922 0.8620 0.6759; 0.3567 0.8302 0.6649; 0.8898 0.1158 0.6346; 0.4569 0.1000 0.6278; 0.9499 0.5120 0.6246; 0.4895 0.4975 0.6065; 0.1026 0.7472 0.5933; 0.6333 0.7439 0.5756; 0.1472 0.1560 0.5754; 0.7176 0.1259 0.5631; 0.2440 0.4156 0.5368; 0.8205 0.3878 0.5253; 0.3204 0.8038 0.5248; 0.8575 0.7918 0.5072; 0.4718 0.0435 0.4928; 0.0088 0.0316 0.4752; 0.5089 0.4475 0.4747; 0.0854 0.4196 0.4632; 0.6118 0.7093 0.4369; 0.1821 0.6793 0.4247; 0.6959 0.0915 0.4244; 0.2266 0.0881 0.4067; 0.8397 0.3377 0.3934; 0.3792 0.3234 0.3754; 0.8724 0.7354 0.3722; 0.4395 0.7195 0.3654; 0.9726 0.0052 0.3351; 0.5369 0.9734 0.3241; 0.0735 0.3734 0.3222; 0.5986 0.3839 0.3086; 0.2101 0.6308 0.2909; 0.7384 0.6187 0.2791", "Hf": "0.4272 0.5765 0.7139; 0.9519 0.5454 0.6994; 0.8894 0.1109 0.6975; 0.4323 0.0736 0.6931; 0.7897 0.8843 0.6083; 0.2597 0.4052 0.6012; 0.3271 0.8428 0.6011; 0.8009 0.3656 0.5911; 0.1600 0.1781 0.5085; 0.6272 0.7003 0.5013; 0.7020 0.1350 0.4987; 0.1693 0.6572 0.4915; 0.5283 0.4697 0.4089; 0.0021 0.9924 0.3989; 0.0695 0.4302 0.3988; 0.5395 0.9511 0.3917; 0.8969 0.7618 0.3069; 0.4396 0.7247 0.3025; 0.3773 0.2900 0.3006; 0.9018 0.2590 0.2861"}}, "notes_on_the_results": {"doubts": ["This film has left the phase that it was cut from, so its values are those of what it became, and its energy for each area isn't that phase's surface energy. ", "The bare film keeps this phase only while its symmetry is held, and the ending's energy counts from that held film."]}, "run_times": ["a crystal's r²SCAN+rVV10 relaxation in VASP, with steps from PET-MAD, 6 runs (12 atoms): 264 to 519 s each on 8 vCPUs (AMD EPYC).", "a search of the faces with the learned potential PET-MAD, 5 runs (60 to 64 atoms): 264 to 741 s each on 16 vCPUs (AMD EPYC, Intel Xeon).", "a film's r²SCAN+rVV10 relaxation in VASP, with steps from PET-MAD, 10 runs (60 to 64 atoms): 693 to 2,367 s each on 16 vCPUs (AMD EPYC, Intel Xeon).", "relaxations with the learned potential PET-MAD, 2 runs (60 to 64 atoms): 63 to 118 s each on 8 vCPUs (AMD EPYC).", "a film's single points in VASP, in r²SCAN+rVV10, r²SCAN, PBEsol and the LDA, with Bader's charges by critic2, 2 runs (60 to 64 atoms): 776 to 1,042 s each on 16 vCPUs (AMD EPYC, Intel Xeon).", "a film's one-shot HSE06 single point in VASP, after one in r²SCAN+rVV10, 2 runs (60 to 64 atoms): 1,085 to 1,452 s each on 16 vCPUs (AMD EPYC).", "a crystal's single points in VASP, in r²SCAN+rVV10, r²SCAN, PBEsol and the LDA, with Bader's charges by critic2, 2 runs (12 atoms): 202 to 262 s each on 8 vCPUs (AMD EPYC).", "a crystal's one-shot HSE06 single point in VASP, after one in r²SCAN+rVV10, 3 runs (12 atoms): 135 to 287 s each on 8 vCPUs (AMD EPYC).", "a crystal's r²SCAN+rVV10 relaxation in VASP, with steps from PET-MAD, 3 runs (12 to 24 atoms): 415 to 482 s each on 16 vCPUs (AMD EPYC).", "a crystal's single points in VASP, in r²SCAN+rVV10, r²SCAN, PBEsol and the LDA, with Bader's charges by critic2 (12 atoms): 176 s on 16 vCPUs (AMD EPYC).", "a molecule's r²SCAN+rVV10 relaxation in VASP, and its single points in the other functionals, 2 runs (2 to 3 atoms): 457 to 496 s each on 16 vCPUs (AMD EPYC)."]}